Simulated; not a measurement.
{"formula": "Ba2PtAu3", "space_group": "Pmm2", "property": "orbital make-up of the electronic states", "method": {"name": "r²SCAN, with Löwdin's projections of the states", "program": "our DFT code", "known_error": "In our tests on 61 crystals, our DFT code and VASP agreed within 0.05 eV on a centre and 1 point on a share nine times in ten, but another choice of orbitals often changes a share by 10 to 60% of itself, and typically moves a centre by 0.1 eV, or by 0.3 for an early metal's d and 0.7 for a metal's p."}, "notes": ["Our DFT code projects the states on free atoms' orbitals, made orthogonal by Löwdin's method, and our own script averages over energy, so counts and shares are approximate.", "A shell's centre is the mean energy of the middle 80% of its filled states, over all its element's atoms, and its marks are the means around their 10% and 90% points. Its count includes its share of the bonds, so a formally empty shell has one too.", "Energies are from the Fermi level, and states are counted down to −12 eV, or −17 for Ba 5p. A shell may have gaps between its marks, so its centre is a mean and needn't be a level. Weight in a distant band can pull a mark far out, and the centre too.", "Densities of states are of both spins, and are converged to about 5%, except beside narrow peaks and in dips. Those at the Fermi level are averaged over about 0.1 eV, so beside a steep edge they take in its tail.", "The empty d shell of Ba is projected on for the shares, and not for the counts.", "The d shell of Ba is wide enough to take in part of the neighbours' states, so its weight at the Fermi level can be too high.", "These states are calculated without spin–orbit coupling, which would split Au 5d, Ba 5p and Pt 5d."], "caution": "Some of these results are doubtful; see the notes after them.", "values": {"filled_shells": {"Ba 5p": {"electrons_per_atom": 6.0, "centre_eV": -13.64, "lower_mark_eV": -13.8, "upper_mark_eV": -13.3}, "Pt 5d": {"electrons_per_atom": 9.4, "centre_eV": -2.24, "lower_mark_eV": -4.5, "upper_mark_eV": -1.2}, "Au 5d": {"electrons_per_atom": 9.8, "centre_eV": -4.32, "lower_mark_eV": -5.4, "upper_mark_eV": -2.9}}, "states_at_the_fermi_level_per_eV_per_atom": 0.33, "mean_states_per_eV_per_atom_in_ranges_from_the_fermi_level": {"−1.5 to 0 eV": 0.34, "−0.3 to 0 eV": 0.31, "0 to 0.3 eV": 0.27, "0 to 1.5 eV": 0.48}, "shares_at_the_fermi_level_percent": {"Ba 5d": 33, "Pt 5d": 15, "Au 5d": 11, "the rest": 40}, "states_at_the_fermi_level_per_eV_per_atom_of_its_element": {"Ba 5d": 0.33, "Pt 5d": 0.29, "Au 5d": 0.074}}, "structure": {"cell": {"a": 4.294, "b": 4.734, "c": 8.212}, "sites": [["Ba", "1a", 0, 0, 0], ["Ba", "1b", 0, 0.5, 0.4773], ["Pt", "1c", 0.5, 0, 0.3172], ["Au", "1c", 0.5, 0, 0.6458], ["Au", "1d", 0.5, 0.5, 0.1591], ["Au", "1d", 0.5, 0.5, 0.8218]], "relaxed_in": "r²SCAN", "starting_structure": "a calculated one from the Alexandria database"}, "ground_state": {"method": "r²SCAN", "program": "our DFT code", "energy_above_hull_meV_per_atom": 40, "magnetic_order": "none"}, "notes_on_the_results": {"notes": ["Within 1.5 eV of the Fermi level the density of states, per eV and atom and averaged over about 0.1 eV, is highest (0.73) at −1.05 eV. It stays above half of that from −1.18 to −0.88 eV. Within 1.5 eV of the Fermi level it is lowest (0.062) at −1.35 eV.", "The rest of the states lies in shells that aren't named, such as most elements' outer s, or in no orbital, as between the atoms. At the Fermi level it is so large that the named shells are a poor description. Most metals' empty p shells aren't projected on, so their neighbours' counts and shares take in part of that weight."]}, "run_times": {"this_property": ["Our DFT code, r²SCAN single point with density of states, 2 runs (6 atoms, 320 k-points, 1,680-point k-mesh for the density of states): 31 to 69 s each on 16 vCPUs.", "Of these, the runs added for the analysis of the shells (methods run: r²SCAN) used 18 vCPU-minutes.", "Of these, the runs added for the analysis of the Fermi level (methods run: r²SCAN) used 8.3 vCPU-minutes.", "A calculation may also rest on runs that weren't added for it."]}}